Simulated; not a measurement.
{"formula": "Ba2YCoO5", "space_group": "P2_1", "property": "electric field gradients and quadrupole couplings", "method": {"name": "r²SCAN+U (U = 2.3 eV on Co)", "program": "dft", "known_error": "In our tests on 74 crystals, none a known magnet or with a U, 83 quadrupole couplings lay typically 10% from the measured ones, but small ones can be far off, and in four salts with nearly degenerate d orbitals Fe's Mössbauer splittings were mostly 1.6 to 3 times too large."}, "notes": ["The gradients are for atoms at rest. Vzz is the tensor's principal value of largest size. A coupling is the size of eQVzz/h, for the isotope's tabulated quadrupole moment Q (Stone, IAEA, INDC(NDS)-0833, 2021). A site's number counts its element's sites in the structure's order.", "The gradients are those of the magnetic state, whose order, uneven filling of the orbitals or slight distortion can give a site a gradient or an asymmetry that the structure's symmetry forbids. Where it makes a site's atoms differ, the largest is given. An NQR line leaves out the hyperfine field of that order, which would split it.", "The remaining notes are on the crystal's structure and ground state.", "In our tests on oxides, the gap in r²SCAN with a U missed measured ones by 0.5 eV on average, and was about as often too wide as too narrow.", "r²SCAN+U can choose the wrong magnetic order, or give one to a crystal that really has none.", "With a U, an order of the d orbitals can distort a crystal far more than it really does."], "caution": "Some of these results are doubtful; see the notes after them.", "structure": {"cell": {"a": 3.513, "b": 11.139, "c": 7.743, "beta": 102.74}, "sites": [["Ba", "2a", 0.1046, 0, 0.2245], ["Ba", "2a", 0.1363, 0.3528, 0.2748], ["Y", "2a", 0.2123, 0.6513, 0.4019], ["Co", "2a", 0.4313, 0.2431, 0.9103], ["O", "2a", 0.0422, 0.6699, 0.0826], ["O", "2a", 0.2853, 0.0224, 0.5847], ["O", "2a", 0.3198, 0.2849, 0.6563], ["O", "2a", 0.348, 0.6725, 0.6861], ["O", "2a", 0.4832, 0.8877, 0.9928]], "relaxed_in": "r²SCAN+U (U = 2.3 eV on Co)", "starting_structure": "a calculated one from the Alexandria database"}, "values": {"sites": {"Ba1": {"Vzz_1e21_V_per_m2": -15.0, "asymmetry": 0.48, "isotope": "137Ba", "quadrupole_coupling_size_MHz": 85.5, "highest_NQR_line_MHz": 44.4}, "Ba2": {"Vzz_1e21_V_per_m2": -3.29, "asymmetry": 0.99, "isotope": "137Ba", "quadrupole_coupling_size_MHz": 18.8, "highest_NQR_line_MHz": 10.8}, "Y": {"Vzz_1e21_V_per_m2": 8.3, "asymmetry": 0.38}, "Co": {"Vzz_1e21_V_per_m2": 11.6, "asymmetry": 0.84, "Vzz_axis": "at 29° to its shortest bond (to O)", "isotope": "59Co", "quadrupole_coupling_size_MHz": 118, "highest_NQR_line_MHz": 23.4}, "O1": {"Vzz_1e21_V_per_m2": 5.66, "asymmetry": 0.67, "isotope": "17O", "quadrupole_coupling_size_MHz": 3.51, "highest_NQR_line_MHz": 0.98}, "O2": {"Vzz_1e21_V_per_m2": -1.14, "asymmetry": 0.55, "isotope": "17O", "quadrupole_coupling_size_MHz": 0.706, "highest_NQR_line_MHz": 0.201}, "O3": {"Vzz_1e21_V_per_m2": 5.05, "asymmetry": 0.51, "isotope": "17O", "quadrupole_coupling_size_MHz": 3.13, "highest_NQR_line_MHz": 0.896}, "O4": {"Vzz_1e21_V_per_m2": 1.11, "asymmetry": 0.09, "isotope": "17O", "quadrupole_coupling_size_MHz": 0.685, "highest_NQR_line_MHz": 0.205}, "O5": {"Vzz_1e21_V_per_m2": 3.5, "asymmetry": 0.28, "isotope": "17O", "quadrupole_coupling_size_MHz": 2.16, "highest_NQR_line_MHz": 0.639}}}, "ground_state": {"method": "r²SCAN+U", "program": "dft", "energy_above_hull_meV_per_atom": 77, "magnetic_order": "antiferromagnetic"}, "notes_on_the_results": {"notes": ["By Löwdin's projections, Co's d orbitals hold 7.02 electrons, and dxy + dx²−y² − (dxz + dyz)/2 − dz² is +0.58, with z along the axis of Vzz. These counts move charge from anions to cations, so they compare only between sites with like neighbours, and to about 0.03 electron. A positive imbalance makes Vzz more positive, but uneven p orbitals, which aren't counted, often outweigh it.", "Where the asymmetry is near 1, Vzz's sign and axis say little.", "The remaining notes are on the crystal's structure and ground state.", "The crystal's relaxation began in space group Cmc2_1 with 18 atoms in the primitive cell, and didn't keep that symmetry.", "Another structure of this formula, one from the Materials Project in space group P2_1/c, lies 76 meV per atom below the crystal.", "The electrons with a U may settle in several states, and this is the lowest that a search found in this cell."]}, "run_times": {"this_property": ["r²SCAN+U single point with electric field gradients (36 atoms, 72 k-points, spin-polarised): 83 s on 16 vCPUs (AMD EPYC).", "r²SCAN+U single point (36 atoms, 72 k-points, spin-polarised): 2.5 min on 16 vCPUs (Intel Xeon).", "Together these used 62 vCPU-minutes."]}}